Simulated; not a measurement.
{"case": "Sn in place of Ge or Si at the interface of Ge on Si(110)", "method": "The results below are calculated by density functional theory, and not measured. Each follows the name of its functional. The learned potential PET-MAD relaxed 142 starting structures. From its lowest, r²SCAN in our DFT code (PAW, 500 eV, Gaussian smearing of 0.1 eV) relaxed 8 to 0.02 eV/Å on a shifted 3×3 k-mesh, and gave the listed sites' values on 6×5. The cell keeps the clean superlattice's size. HSE06, also in our DFT code, ran on the whole cell at r²SCAN's structures. Its value is its difference from r²SCAN on 3×3, added to r²SCAN's. Taking that on 2×2 instead moves the energies and shifts that are given by up to 0.01 eV. Band edges are the bulk crystal's in the same functional, placed in the cell by the potential at its atoms. For the lower density, only each region's lowest site, and any undistorted rival of a distorted one, were relaxed again by r²SCAN in a wider cell, with spin where they had it and values on 3×3. The meshes leave a change of under about 0.03 eV between the densities unresolved. A site has spin only where a moment is given. Nothing has spin–orbit coupling.", "check_against_measurements": "Eight partition energies, of B, P and As between Si or Ge and SiGe and of Be and Zn at junctions on GaAs and InP, were compared with values worked out from measured concentrations, after scaling to the measured alloy where that differed. r²SCAN had the preferred side right in all eight and missed them by 0.05 eV (root mean square), and HSE06 by 0.07 eV, against 0.12 eV for guessing no preference. Arsenic was tested only against Ge, and the values on Si are means over two ordered alloys, of which that with 25% Ge gave P no preference. No measurement tested the segregation energies to the interface itself, the shifts, the offsets, any interstitial, any other dopant or host, or any other sort of junction.", "numerical_checks": "In 13 cases at such junctions, r²SCAN single points in VASP came within 0.02 eV of our DFT code's for one segregation energy each and any shift, and a finer k-mesh moved those by up to 0.02 eV. A longer search found no lower site for that energy. In eight more, with Li, Na, Cu, Br, Tl, Pb, Sc and Cd, r²SCAN in VASP came within 0.03 eV.", "limits": "This is one ordered interface at 0 K, with one dopant atom in each cell. It has no steps, dislocations, vacancies, clusters or second phases, which can dominate a real sample, and nothing tests whether so much of the dopant would dissolve.", "interface": "Calculated figures here are r²SCAN's, unless another method is named. The cell is a coherent (110) superlattice of 27 Å of Si and 29 Å of Ge, in the diamond structure, at r²SCAN's lattice constant of Si (a = 5.444 Å). The Ge is compressed by 4.1% in the plane. In r²SCAN the clean cell has a gap of only 0.04 eV on a k-mesh through Γ, so a small shift of the bands can move charge between the layers. The strained Ge's own valence and conduction bands overlap slightly in r²SCAN. The atoms and the period were relaxed in r²SCAN from the ideal lattice's sites. No intermixed or stepped interface was tried, and there are no dislocations.", "definitions": "The segregation energy is that of the cell with Sn on the lowest site found at the interface, less that with it on the lowest found in one side's interior, both in place of Ge or Si. It is negative where the dopant prefers the interface, which reaches from about 5.0 Å under the boundary to 4.1 Å over it. The boundary is the height at which Si, below, meets Ge. The energies in sites count from that lowest site at the interface. Every cell is neutral and has one dopant, so in an interior too the dopants form a sheet. Its carriers can pass to the other side, 1 to 2 nm away, so that reference isn't a bulk crystal's at a set Fermi level. The shift is the rise that the dopant gives to the bands of Ge against those of Si, from the electrostatic potential at each side's deep atoms, followed along its slope to the boundary. Only one of the cell's two interfaces is doped. An offset is the edge of Ge less that of Si. Sn was also tried as an interstitial, with DFT only where the potential put that near the lowest. Sites that replace different atoms are compared at the chemical potentials that the crystals Si and Ge set.", "dopant_density_in_1e14_per_cm2": 1.59, "segregation_energy_eV": {"from the interior of Si": {"r2SCAN": 0.0, "HSE06": 0.0}, "from the interior of Ge": {"r2SCAN": -0.02, "HSE06": -0.03}}, "band_offset_shift_eV": {"r2SCAN": -0.01, "HSE06": -0.01}, "lowest_site_at_the_interface": {"relaxed_in": "r2SCAN", "place": "the third atomic layer of Si", "sort": "in place of Si", "height_over_the_boundary_A": -4.8, "neighbours": "4 Si at 2.53 to 2.54 Å", "replaces_atom": 67}, "partition_energy_eV": {"inside Ge less inside Si": {"r2SCAN": 0.02, "HSE06": 0.03}}, "band_offsets_eV": {"r2SCAN": {"clean": {"valence": 0.85, "conduction": 0.03}, "doped": {"valence": 0.84, "conduction": 0.02}}, "HSE06": {"clean": {"valence": 0.91, "conduction": -0.01}, "doped": {"valence": 0.9, "conduction": -0.02}}}, "at_a_lower_density_in_r2SCAN": {"dopant_density_in_1e14_per_cm2": 0.8, "segregation_energy_eV": {"from the interior of Si": 0.0, "from the interior of Ge": -0.02}, "band_offset_shift_eV": 0.0, "neighbours_at_the_interface": "4 Si at 2.53 to 2.54 Å"}, "sites": [{"relaxed_in": "r2SCAN", "place": "the interior of Si", "sort": "in place of Si", "height_over_the_boundary_A": -14.4, "neighbours": "4 Si at 2.53 to 2.54 Å", "replaces_atom": 37, "counts_as_the_interface": false, "energy_eV": {"r2SCAN": 0.0, "HSE06": 0.0}}, {"relaxed_in": "r2SCAN", "place": "the fifth atomic layer of Si", "sort": "in place of Si", "height_over_the_boundary_A": -8.7, "neighbours": "4 Si at 2.53 to 2.54 Å", "replaces_atom": 55, "counts_as_the_interface": false, "energy_eV": {"r2SCAN": 0.0}}, {"relaxed_in": "r2SCAN", "place": "the third atomic layer of Si", "sort": "in place of Si", "height_over_the_boundary_A": -4.8, "neighbours": "4 Si at 2.53 to 2.54 Å", "replaces_atom": 67, "counts_as_the_interface": true, "energy_eV": {"r2SCAN": 0.0, "HSE06": 0.0}, "band_offset_shift_eV": {"r2SCAN": -0.01, "HSE06": -0.01}}, {"relaxed_in": "r2SCAN", "place": "the second atomic layer of Si", "sort": "in place of Si", "height_over_the_boundary_A": -2.9, "neighbours": "4 Si at 2.53 to 2.54 Å", "replaces_atom": 73, "counts_as_the_interface": true, "energy_eV": {"r2SCAN": 0.02}, "band_offset_shift_eV": {"r2SCAN": 0.0}}, {"relaxed_in": "r2SCAN", "place": "the first atomic layer of Si", "sort": "in place of Si", "height_over_the_boundary_A": -1.0, "neighbours": "3 Si at 2.52 to 2.54 Å and 1 Ge at 2.57 Å", "replaces_atom": 79, "counts_as_the_interface": true, "energy_eV": {"r2SCAN": 0.02}, "band_offset_shift_eV": {"r2SCAN": -0.01}}, {"relaxed_in": "r2SCAN", "place": "the first atomic layer of Ge", "sort": "in place of Ge", "height_over_the_boundary_A": 1.0, "neighbours": "3 Ge at 2.54 to 2.57 Å and 1 Si at 2.54 Å", "replaces_atom": 85, "counts_as_the_interface": true, "energy_eV": {"r2SCAN": 0.01}, "band_offset_shift_eV": {"r2SCAN": -0.01}}, {"relaxed_in": "r2SCAN", "place": "the second atomic layer of Ge", "sort": "in place of Ge", "height_over_the_boundary_A": 3.1, "neighbours": "4 Ge at 2.53 to 2.57 Å", "replaces_atom": 91, "counts_as_the_interface": true, "energy_eV": {"r2SCAN": 0.01, "HSE06": 0.02}, "band_offset_shift_eV": {"r2SCAN": -0.01, "HSE06": -0.01}}, {"relaxed_in": "r2SCAN", "place": "the interior of Ge", "sort": "in place of Ge", "height_over_the_boundary_A": 13.3, "neighbours": "4 Ge at 2.53 to 2.57 Å", "replaces_atom": 121, "counts_as_the_interface": false, "energy_eV": {"r2SCAN": 0.02, "HSE06": 0.03}}], "change_in_an_electrons_potential_energy": {"about": "In r²SCAN, with the dopant on that lowest site: the median over the other atoms in slices of 4 Å, against the deep atoms of Si.", "height_over_the_boundary_A": [-25, -21, -17, -13, -10, -6, -2, 2, 6, 10, 14, 18, 23, 27], "eV": [0.0, 0.0, 0.0, 0.0, 0.0, 0.01, 0.0, -0.01, 0.0, 0.0, 0.0, 0.0, 0.0, 0.0]}, "structures": {"about": "Cartesian positions in Å, both relaxed in r²SCAN. The doped one has the lowest site at the interface, and began from PET-MAD's relaxed structure. Atoms count from 1.", "cell": [[6.668, 0.0, 0.0], [0.0, 9.4299, 0.0], [0.0, 0.0, 55.6069]], "boundary_z": 26.69, "clean": ["Si -0.008 0.008 0.714", "Si 2.214 3.151 0.714", "Si 4.436 6.295 0.714", "Si 4.455 8.639 0.714", "Si 0.010 2.352 0.714", "Si 2.232 5.495 0.714", "Si 1.113 8.643 2.623", "Si 3.336 2.357 2.623", "Si 5.559 5.500 2.623", "Si 3.331 0.003 2.623", "Si 5.554 3.147 2.623", "Si 1.109 6.290 2.623", "Si 4.445 8.645 4.545", "Si -0.001 2.358 4.545", "Si 2.222 5.502 4.545", "Si -0.001 0.001 4.545", "Si 2.222 3.145 4.545", "Si 4.444 6.288 4.545", "Si 3.334 0.001 6.469", "Si 5.557 3.144 6.469", "Si 1.111 6.287 6.470", "Si 1.111 8.645 6.469", "Si 3.333 2.359 6.469", "Si 5.556 5.502 6.469", "Si -0.001 0.000 8.394", "Si 2.222 3.144 8.394", "Si 4.445 6.287 8.394", "Si 4.444 8.645 8.394", "Si -0.001 2.358 8.394", "Si 2.222 5.501 8.394", "Si 1.110 8.644 10.318", "Si 3.333 2.358 10.318", "Si 5.556 5.501 10.318", "Si 3.333 0.000 10.319", "Si 5.556 3.143 10.319", "Si 1.111 6.287 10.319", "Si 4.444 8.644 12.243", "Si -0.001 2.357 12.243", "Si 2.222 5.501 12.243", "Si 0.000 0.000 12.243", "Si 2.223 3.144 12.243", "Si 4.445 6.287 12.243", "Si 3.333 0.000 14.168", "Si 5.556 3.143 14.168", "Si 1.110 6.286 14.168", "Si 1.110 8.644 14.168", "Si 3.332 2.357 14.168", "Si 5.555 5.501 14.168", "Si -0.001 0.000 16.092", "Si 2.222 3.143 16.092", "Si 4.445 6.287 16.092", "Si 4.444 8.644 16.092", "Si -0.001 2.357 16.092", "Si 2.222 5.501 16.092", "Si 1.110 8.644 18.017", "Si 3.333 2.357 18.017", "Si 5.555 5.500 18.017", "Si 3.333 0.000 18.017", "Si 5.556 3.143 18.016", "Si 1.111 6.286 18.017", "Si 4.444 8.644 19.941", "Si -0.001 2.357 19.941", "Si 2.221 5.500 19.941", "Si -0.001 -0.001 19.941", "Si 2.222 3.143 19.941", "Si 4.444 6.286 19.941", "Si 3.334 0.000 21.865", "Si 5.556 3.143 21.866", "Si 1.110 6.287 21.866", "Si 1.111 8.644 21.865", "Si 3.334 2.357 21.865", "Si 5.556 5.500 21.865", "Si -0.004 0.001 23.787", "Si 2.219 3.144 23.787", "Si 4.442 6.288 23.787", "Si 4.447 8.641 23.787", "Si 0.001 2.354 23.787", "Si 2.224 5.498 23.788", "Si 1.119 8.637 25.697", "Si 3.342 2.350 25.696", "Si 5.565 5.492 25.696", "Si 3.324 0.006 25.696", "Si 5.546 3.148 25.696", "Si 1.101 6.293 25.696", "Ge 4.414 8.664 27.679", "Ge -0.031 2.378 27.678", "Ge 2.192 5.520 27.678", "Ge 0.029 -0.022 27.678", "Ge 2.251 3.121 27.678", "Ge 4.474 6.265 27.678", "Ge 3.356 -0.017 29.737", "Ge 5.579 3.126 29.737", "Ge 1.133 6.270 29.737", "Ge 1.086 8.660 29.737", "Ge 3.309 2.374 29.737", "Ge 5.531 5.516 29.737", "Ge 0.020 -0.015 31.788", "Ge 2.242 3.128 31.788", "Ge 4.465 6.271 31.787", "Ge 4.422 8.659 31.788", "Ge -0.024 2.372 31.788", "Ge 2.199 5.515 31.788", "Ge 1.089 8.659 33.836", "Ge 3.311 2.373 33.836", "Ge 5.534 5.515 33.836", "Ge 3.354 -0.014 33.837", "Ge 5.576 3.128 33.837", "Ge 1.131 6.272 33.836", "Ge 4.422 8.659 35.885", "Ge -0.023 2.372 35.886", "Ge 2.199 5.515 35.885", "Ge 0.019 -0.015 35.885", "Ge 2.242 3.128 35.885", "Ge 4.465 6.272 35.885", "Ge 3.354 -0.015 37.935", "Ge 5.577 3.128 37.935", "Ge 1.131 6.272 37.934", "Ge 1.089 8.659 37.934", "Ge 3.311 2.372 37.935", "Ge 5.533 5.516 37.934", "Ge 0.020 -0.015 39.984", "Ge 2.243 3.128 39.984", "Ge 4.465 6.272 39.984", "Ge 4.423 8.659 39.984", "Ge -0.023 2.372 39.984", "Ge 2.199 5.515 39.984", "Ge 1.089 8.659 42.033", "Ge 3.311 2.372 42.033", "Ge 5.534 5.515 42.033", "Ge 3.354 -0.015 42.033", "Ge 5.577 3.128 42.033", "Ge 1.131 6.272 42.033", "Ge 4.423 8.659 44.082", "Ge -0.022 2.372 44.082", "Ge 2.200 5.516 44.082", "Ge 0.021 -0.015 44.083", "Ge 2.243 3.128 44.082", "Ge 4.466 6.272 44.082", "Ge 3.355 -0.015 46.131", "Ge 5.578 3.128 46.132", "Ge 1.132 6.272 46.132", "Ge 1.090 8.659 46.132", "Ge 3.312 2.372 46.131", "Ge 5.534 5.515 46.131", "Ge 0.022 -0.014 48.181", "Ge 2.244 3.128 48.180", "Ge 4.466 6.272 48.180", "Ge 4.424 8.659 48.180", "Ge -0.021 2.373 48.180", "Ge 2.201 5.516 48.180", "Ge 1.091 8.659 50.229", "Ge 3.313 2.373 50.229", "Ge 5.535 5.516 50.229", "Ge 3.356 -0.015 50.229", "Ge 5.579 3.128 50.229", "Ge 1.133 6.271 50.229", "Ge 4.422 8.661 52.279", "Ge -0.023 2.374 52.279", "Ge 2.199 5.518 52.279", "Ge 0.024 -0.016 52.279", "Ge 2.247 3.127 52.279", "Ge 4.469 6.270 52.279", "Ge 3.365 -0.020 54.339", "Ge 5.587 3.122 54.339", "Ge 1.142 6.266 54.339", "Ge 1.082 8.665 54.339", "Ge 3.305 2.379 54.339", "Ge 5.527 5.522 54.339"], "doped": ["Si -0.003 0.009 0.688", "Si 2.220 3.152 0.690", "Si 4.442 6.295 0.689", "Si 4.462 8.638 0.688", "Si 0.017 2.352 0.689", "Si 2.239 5.495 0.689", "Si 1.122 8.643 2.594", "Si 3.344 2.356 2.595", "Si 5.567 5.500 2.595", "Si 3.338 0.004 2.593", "Si 5.561 3.147 2.595", "Si 1.115 6.290 2.595", "Si 4.453 8.644 4.510", "Si 0.008 2.358 4.514", "Si 2.230 5.501 4.514", "Si 0.007 0.002 4.512", "Si 2.229 3.145 4.514", "Si 4.452 6.288 4.514", "Si 3.341 0.002 6.431", "Si 5.564 3.144 6.436", "Si 1.118 6.288 6.436", "Si 1.119 8.645 6.433", "Si 3.342 2.358 6.436", "Si 5.564 5.501 6.435", "Si 0.007 0.001 8.355", "Si 2.230 3.145 8.358", "Si 4.453 6.287 8.357", "Si 4.454 8.644 8.350", "Si 0.008 2.358 8.358", "Si 2.230 5.501 8.358", "Si 1.120 8.644 10.276", "Si 3.342 2.358 10.280", "Si 5.565 5.500 10.280", "Si 3.342 0.001 10.268", "Si 5.565 3.143 10.281", "Si 1.119 6.287 10.280", "Si 4.455 8.644 12.184", "Si 0.009 2.357 12.203", "Si 2.231 5.501 12.202", "Si 0.009 0.000 12.197", "Si 2.231 3.144 12.204", "Si 4.453 6.287 12.201", "Si 3.342 0.001 14.099", "Si 5.565 3.144 14.126", "Si 1.120 6.285 14.126", "Si 1.122 8.641 14.117", "Si 3.342 2.358 14.127", "Si 5.564 5.501 14.125", "Si 0.009 0.001 16.036", "Si 2.232 3.143 16.055", "Si 4.453 6.285 16.049", "Si 4.457 8.644 16.010", "Si 0.010 2.353 16.047", "Si 2.230 5.502 16.051", "Si 1.128 8.653 17.956", "Si 3.341 2.362 17.984", "Si 5.569 5.480 17.967", "Si 3.341 0.003 17.915", "Si 5.570 3.130 17.973", "Si 1.113 6.301 17.968", "Si 4.500 8.592 19.759", "Si -0.004 2.362 19.917", "Si 2.215 5.531 19.897", "Si 0.003 0.000 19.873", "Si 2.211 3.182 19.895", "Si 4.463 6.255 19.889", "Sn 3.338 0.000 21.858", "Si 5.568 3.171 21.851", "Si 1.103 6.274 21.851", "Si 0.949 8.600 21.853", "Si 3.324 2.529 21.851", "Si 5.561 5.509 21.851", "Si -0.003 0.004 23.830", "Si 2.207 3.185 23.802", "Si 4.458 6.257 23.810", "Si 4.500 8.590 23.955", "Si -0.003 2.361 23.782", "Si 2.215 5.531 23.804", "Si 1.134 8.647 25.730", "Si 3.346 2.356 25.698", "Si 5.575 5.471 25.716", "Si 3.328 0.010 25.779", "Si 5.557 3.135 25.711", "Si 1.098 6.309 25.716", "Ge 4.425 8.665 27.741", "Ge -0.023 2.373 27.695", "Ge 2.196 5.524 27.690", "Ge 0.036 -0.021 27.708", "Ge 2.256 3.124 27.684", "Ge 4.478 6.265 27.689", "Ge 3.365 -0.016 29.786", "Ge 5.584 3.129 29.750", "Ge 1.139 6.269 29.751", "Ge 1.098 8.658 29.760", "Ge 3.315 2.374 29.745", "Ge 5.537 5.519 29.749", "Ge 0.028 -0.015 31.805", "Ge 2.249 3.128 31.795", "Ge 4.471 6.272 31.800", "Ge 4.432 8.659 31.825", "Ge -0.016 2.373 31.798", "Ge 2.207 5.515 31.799", "Ge 1.097 8.659 33.850", "Ge 3.318 2.374 33.844", "Ge 5.541 5.515 33.845", "Ge 3.360 -0.013 33.864", "Ge 5.583 3.128 33.845", "Ge 1.138 6.272 33.846", "Ge 4.431 8.658 35.904", "Ge -0.016 2.372 35.892", "Ge 2.207 5.516 35.892", "Ge 0.027 -0.014 35.896", "Ge 2.249 3.129 35.891", "Ge 4.472 6.271 35.892", "Ge 3.361 -0.013 37.947", "Ge 5.583 3.129 37.939", "Ge 1.138 6.272 37.939", "Ge 1.097 8.659 37.942", "Ge 3.318 2.373 37.938", "Ge 5.541 5.516 37.939", "Ge 0.027 -0.014 39.987", "Ge 2.249 3.129 39.985", "Ge 4.472 6.272 39.985", "Ge 4.430 8.659 39.991", "Ge -0.015 2.373 39.985", "Ge 2.207 5.516 39.985", "Ge 1.096 8.660 42.033", "Ge 3.319 2.373 42.031", "Ge 5.541 5.516 42.032", "Ge 3.360 -0.013 42.035", "Ge 5.583 3.130 42.032", "Ge 1.138 6.273 42.032", "Ge 4.430 8.659 44.080", "Ge -0.015 2.373 44.078", "Ge 2.207 5.517 44.078", "Ge 0.026 -0.013 44.079", "Ge 2.249 3.130 44.078", "Ge 4.472 6.273 44.078", "Ge 3.361 -0.013 46.125", "Ge 5.583 3.130 46.124", "Ge 1.138 6.273 46.124", "Ge 1.097 8.660 46.124", "Ge 3.319 2.373 46.124", "Ge 5.541 5.517 46.124", "Ge 0.027 -0.014 48.170", "Ge 2.249 3.130 48.170", "Ge 4.472 6.273 48.170", "Ge 4.431 8.660 48.170", "Ge -0.015 2.373 48.169", "Ge 2.207 5.517 48.170", "Ge 1.097 8.660 50.215", "Ge 3.319 2.374 50.215", "Ge 5.542 5.517 50.215", "Ge 3.361 -0.013 50.215", "Ge 5.584 3.130 50.215", "Ge 1.138 6.273 50.215", "Ge 4.429 8.662 52.261", "Ge -0.017 2.375 52.262", "Ge 2.206 5.518 52.262", "Ge 0.029 -0.015 52.262", "Ge 2.252 3.128 52.262", "Ge 4.474 6.272 52.262", "Ge 3.370 -0.019 54.317", "Ge 5.592 3.124 54.318", "Ge 1.147 6.267 54.317", "Ge 1.089 8.666 54.317", "Ge 3.311 2.379 54.318", "Ge 5.534 5.523 54.317"]}, "run_times": ["r²SCAN relaxation in our DFT code, 9 runs (168 atoms): 146 to 303 s each on 16 vCPUs (AMD EPYC).", "search of the dopant's sites with the learned potential PET-MAD (168 atoms): 480 s on 16 vCPUs (AMD EPYC).", "r²SCAN single point in our DFT code, 29 runs (2 to 168 atoms): 4 to 408 s each on 16 vCPUs (AMD EPYC, Intel Xeon).", "HSE06 single point in our DFT code, 5 runs (168 atoms): 165 to 231 s each on 60 vCPUs (AMD EPYC, Intel Xeon).", "HSE06 single point in our DFT code, 5 runs (168 atoms): 96 to 108 s each on 32 vCPUs (AMD EPYC).", "HSE06 single point in our DFT code, 2 runs (2 atoms): 7 to 10 s each on 16 vCPUs (AMD EPYC).", "r²SCAN relaxation in our DFT code, 4 runs (336 atoms): 156 to 279 s each on 32 vCPUs (AMD EPYC).", "r²SCAN single point in our DFT code, 4 runs (336 atoms): 201 to 355 s each on 32 vCPUs (AMD EPYC).", "r²SCAN band edges of a bulk crystal in our DFT code, 4 runs (2 atoms): 4 to 11 s each on 16 vCPUs (AMD EPYC).", "HSE06 band edges of a bulk crystal in our DFT code, 2 runs (2 atoms): 6 to 9 s each on 16 vCPUs (AMD EPYC)."]}